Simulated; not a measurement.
{"formula": "HfPdSi", "space_group": "P2_1/m", "property": "band gap", "method": {"name": "HSE06, without phonons or spin–orbit coupling, but for the values that name the coupling", "program": "dft", "known_error": "In our tests HSE06 closed several narrow gaps, of up to 0.3 eV, and an optical one of 0.75 eV. A zero can also be false where the real crystal has a lower symmetry."}, "structure": {"cell": {"a": 6.573, "b": 3.899, "c": 11.268, "beta": 90.03}, "sites": [["Hf", "2e", 0.0232, 0.25, 0.2083], ["Hf", "2e", 0.5284, 0.25, 0.1208], ["Hf", "2e", 0.6552, 0.25, 0.4214], ["Pd", "2e", 0.0072, 0.25, 0.5912], ["Pd", "2e", 0.1447, 0.25, 0.9587], ["Pd", "2e", 0.6326, 0.25, 0.7056], ["Si", "2e", 0.2424, 0.25, 0.415], ["Si", "2e", 0.2678, 0.25, 0.7498], ["Si", "2e", 0.7572, 0.25, 0.916]], "relaxed_in": "r²SCAN", "starting_structure": "a calculated one from the Alexandria database"}, "values": {"band_gap_eV": 0.0, "band_gap_with_spin_orbit_eV": 0.0}, "ground_state": {"method": "r²SCAN", "program": "dft", "energy_above_hull_meV_per_atom": 8, "band_gap_eV": 0.0, "band_gap_with_spin_orbit_eV": 0.0, "magnetic_order": "none"}, "notes_on_the_results": {"notes": ["The valence and conduction bands overlap, by at least 0.58 eV.", "When HSE06 is made self-consistent with spin–orbit coupling, any gap is still under 0.05 eV.", "The remaining notes are on the crystal's structure and ground state.", "The crystal lies 8 meV per atom above another structure of this formula, a measured one (COD 1522279) in space group Pnma."]}, "run_times": {"this_property": ["HSE06 single point with band energies (18 atoms, 48 k-points, bands at 6 k-points): 98 s on 16 vCPUs (Intel Xeon).", "HSE06+SOC single point with band energies (18 atoms, 48 k-points, bands at 1 k-point): 18 min on 16 vCPUs (Intel Xeon).", "Together these used 5.3 vCPU-hours."]}}